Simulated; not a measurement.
{"formula": "BiSnBS4", "space_group": "P2_1", "property": "surface energy and band edges", "of": {"face": "(1 0 0)", "termination": "half a plane of S, with B at 0.86 Å beneath it as cut"}, "method": {"name": "r²SCAN+rVV10 on a slab, with HSE06 for the band edges that are marked so", "program": "dft", "known_error": "In our tests on ten faces, ionisation energies were on average 0.4 eV off in HSE06 and 0.8 in r²SCAN, and up to 1.1 and 1.7 too low (MgO), and seven faces' affinities 0.3 and 0.4 eV off on average, and up to 0.9 and 1.2; the surface energy is untested."}, "notes": ["Layers, chains or molecules can stay where the learned potential left them, with forces under the limit, so the outer atoms' moves are unsure.", "The cut leaves half of one plane on each side, and a face that ends in a whole plane can have very different values.", "The cut breaks only long contacts, 3.5 Sn–S (3.26 Å) per nm², for the two new faces together.", "The slab is bare and stoichiometric. A learned potential (PET-OMat) chose its cut and starting positions, from which r²SCAN+rVV10 relaxed it, with its middle held. A reconstruction may have been missed.", "The remaining notes are on the crystal's structure and ground state.", "Without spin–orbit coupling, the gap in r²SCAN+rVV10 of a compound of Pb, Bi or Po can be far wider than the real one, as it is in PbTe and Bi₂Te₃.", "With spin–orbit coupling a gap in r²SCAN+rVV10 is usually too narrow, so it needn't be nearer the real one than the gap without."], "values": {"surface_energy_J_per_m2": 0.27, "ionisation_energy_eV": 5.84, "electron_affinity_eV": 4.18, "ionisation_energy_hse06_eV": 6.04, "electron_affinity_hse06_eV": 3.99, "gap_at_face_eV": 1.66, "tensile_surface_stress_averaged_over_directions_N_per_m": -0.1, "outer_atoms_move_out_from_slab_middle_A": {"S": 0.03}}, "structure": {"cell": {"a": 5.979, "b": 6.267, "c": 9.124, "beta": 107.63}, "sites": [["Bi", "2a", 0.1919, 0, 0.355], ["Sn", "2a", 0.2301, 0.0724, 0.9426], ["B", "2a", 0.3468, 0.4963, 0.3032], ["S", "2a", 0.0651, 0.4929, 0.3398], ["S", "2a", 0.0967, 0.4801, 0.9218], ["S", "2a", 0.4931, 0.251, 0.2826], ["S", "2a", 0.5035, 0.7403, 0.2988]], "relaxed_in": "r²SCAN+rVV10", "starting_structure": "a guess, made by putting other elements into another crystal's structure, and relaxing or resizing it with learned potentials", "slab": {"atoms": 42, "thickness_A": 17.1, "surface_cell": {"a": 6.27, "b": 9.12, "gamma": 90.0}}}, "ground_state": {"method": "r²SCAN+rVV10", "program": "dft", "energy_above_hull_meV_per_atom": 0, "magnetic_order": "none"}, "notes_on_the_results": {"notes": ["The values leave out spin–orbit coupling, which takes the crystal's gap from 1.66 to 1.48 eV, and can move both band edges."]}, "run_times": {"this_property": ["The learned potential PET-OMat, first guess at the structure, which DFT may not use (14 atoms): 12 s on 4 vCPUs (AMD EPYC).", "The learned potential PET-OMat, screening and relaxations of candidate slabs, 3 runs (at most 128 atoms): from 39 s (1 face) to 5.2 min (13 faces) on 16 vCPUs, summing to 6.8 min.", "r²SCAN+rVV10 relaxation in a fixed cell, 6 runs (cell with vacuum): from 19 s to 28 s (both of those: 28 atoms, 6 k-points, 6 steps) on 16 vCPUs (AMD EPYC), summing to 2.5 min.", "r²SCAN+rVV10 single point, 6 runs (cell with vacuum): from 14 s (28 atoms, 12 k-points) to 24 s (42 atoms, 16 k-points) on 16 vCPUs (AMD EPYC), summing to 1.9 min.", "r²SCAN+rVV10 single point, 6 runs: from 15 s (14 atoms, 48 k-points) to 21 s (28 atoms, 4 k-points, cell with vacuum) on 4 vCPUs (AMD EPYC), summing to 1.8 min.", "r²SCAN+rVV10 single point with band energies, 3 runs (42 atoms, cell with vacuum): from 34 s (12 k-points, bands at 14 k-points) to 57 s (16 k-points, bands at 22 k-points) on 16 vCPUs (AMD EPYC), summing to 2.2 min.", "r²SCAN+rVV10 single point with band energies, 2 runs (14 atoms, bands at 1 k-point): 11 s (24 k-points) and 12 s (30 k-points) on 4 vCPUs (AMD EPYC).", "HSE06 single point with band energies (14 atoms, 30 k-points, bands at 5 k-points): 21 s on 16 vCPUs (AMD EPYC).", "HSE06 single point, 3 runs (28 atoms, cell with vacuum): from 30 s (4 k-points) to 35 s (6 k-points) on 16 vCPUs (AMD EPYC), summing to 99 s.", "Together these used 4.3 vCPU-hours.", "These runs were for 3 cuts of its faces together."]}}